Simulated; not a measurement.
{"formula": "SrCaAu2Bi2", "space_group": "P-3m1", "property": "electric field gradients and quadrupole couplings", "method": {"name": "r²SCAN+rVV10", "program": "dft", "known_error": "These runs use's own PAW data, which differ from the ground state's."}, "notes": ["Spin–orbit coupling is left out, which can move the gradients at and beside Au and Bi. In our tests it moved some heavy elements' by next to nothing, and Bi's in Bi₂Se₃ by over half."], "caution": "Some of these results are doubtful; see the notes after them.", "structure": {"cell": {"a": 4.792, "c": 8.389}, "sites": [["Sr", "1a", 0, 0, 0], ["Ca", "1b", 0, 0, 0.5], ["Au", "2d", "1/3", "2/3", 0.2889], ["Bi", "2d", "1/3", "2/3", 0.7516]], "relaxed_in": "r²SCAN+rVV10", "starting_structure": "a calculated one from the Open Quantum Materials Database"}, "values": {"sites": {"Sr": {"Vzz_1e21_V_per_m2": 0.91, "asymmetry": 0.0, "isotope": "87Sr", "quadrupole_coupling_size_MHz": 6.74, "highest_NQR_line_MHz": 1.12}, "Ca": {"Vzz_1e21_V_per_m2": 0.31, "asymmetry": 0.0, "isotope": "43Ca", "quadrupole_coupling_size_MHz": 0.308, "highest_NQR_line_MHz": 0.066}, "Au": {"Vzz_1e21_V_per_m2": 29.1, "asymmetry": 0.0, "isotope": "197Au", "quadrupole_coupling_size_MHz": 385, "highest_NQR_line_MHz": 192}, "Bi": {"Vzz_1e21_V_per_m2": -46.4, "asymmetry": 0.0, "Vzz_axis": "along c", "isotope": "209Bi", "quadrupole_coupling_size_MHz": 473, "highest_NQR_line_MHz": 78.9}}}, "ground_state": {"method": "r²SCAN+rVV10", "program": "dft", "energy_above_hull_meV_per_atom": 36, "magnetic_order": "none"}, "notes_on_the_results": {"notes": ["The gradients are for atoms at rest. Vzz is the tensor's principal value of largest size. A coupling is the size of eQVzz/h, for the isotope's tabulated quadrupole moment Q (Stone, IAEA, INDC(NDS)-0833, 2021, and for Bi arXiv:2503.19488).", "By Löwdin's projections in the DFT code, Bi's p orbital along the axis of Vzz holds 1.45 electrons, and the two across it 1.24 each on average. These counts move charge from anions to cations, so they compare only between sites with like neighbours, and to about 0.03 electron. In our tests such counts followed large changes of a gradient, but not always those of about 10%.", "The gradient at Au is less sure than the known error says. Those of linear gold(I) were 11 to 38% too small, and those of square-planar gold(III) up to 1.9 mm/s off, most of all where the measured one is near zero.", "At Sr, Ca and Au, a coarser mesh of k-points may change the gradient by up to a quarter, or by 0.04 × 10²¹ V/m² where it is small.", "The remaining notes are on the crystal's structure and ground state.", "The crystal's relaxation began in space group P3m1 with 6 atoms in the primitive cell, and ended within 0.03 Å of the higher symmetry of space group P-3m1.", "Started from a learned potential's guess instead, DFT relaxes the crystal into another form, with space group P3m1 and 27.25 Å³ per atom, which is 10 meV per atom lower, and which the energy above the hull doesn't count.", "Spin–orbit coupling takes the ground state's density of states at the Fermi level from 0.06 to 0.04 per eV per atom."]}, "run_times": {"this_property": ["r²SCAN+rVV10 single point with electric field gradients (6 atoms, 2,890 k-points): 2.4 min on 4 vCPUs (Intel Xeon).", "r²SCAN+rVV10 single point with electric field gradients on a coarser k-mesh as a check (6 atoms, 1,352 k-points): 33 s on 4 vCPUs (Intel Xeon).", "r²SCAN+rVV10 single point (6 atoms, 648 k-points): 32 s on 4 vCPUs (AMD EPYC).", "Together these used 14 vCPU-minutes."]}}